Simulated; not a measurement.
{"film": "amorphous InGaZnO₄ (cooled at 3 K/ps)", "defect": "one added H", "method": "Plane-wave PAW DFT in VASP 6.6.1, with the potentials In_d, Ga_d_GW, Zn, O and H, at 450 eV, in a periodic amorphous cell of about 72 metal atoms, made self-consistent at the one k-point (¼, ¼, ¼). Each run begins with a rough one in PBEsol, which in a charged cell gives a BRMIX warning, as it starts from neutral atoms. Every run is a single point at a structure that r²SCAN relaxed in our DFT code, in a cell that a learned potential had quenched. A defect's structure is a minimum from a search about one site. It needn't be the lowest there, nor its charge the stable one. The cell has one defect for about 100 O, and a uniform background cancels any charge. Its O are matched to the perfect film's by the least movement, which also names any vacant site, and a distance from the defect is from the nearest of that site and its H. r²SCAN and LAK are meta-GGAs, and HSE06 is a screened hybrid. A quadrupole coupling, as NMR sees it, is C_Q = eQV_zz/h, where V_zz is the largest principal value in size of the electric field gradient at the nucleus, with the atoms at rest and no spin. η is that tensor's asymmetry, from 0 to 1, and near 1 the sign of C_Q means little. Q is 2.85783 for ²H, −25.58 for ¹⁷O, 772 for ¹¹⁵In, 107 for ⁷¹Ga and 122 for ⁶⁷Zn, in mb (Pyykkö, Mol. Phys. 116, 1328, 2018), the last good to 8%. The cores are frozen, so their polarisation is left out. The atoms described are any H, any hydroxyl's O, the nearest metal to any H on metal and, where electrons are trapped, the nearby metal or pair of metals whose spheres gain most s electrons in r²SCAN. Beside an H, those must also match the metals that hold the electrons in our DFT code. If that leaves no O or no metal, the most changed one is added, which is that within 4 Å whose 1s level the defect moves most, up or down. In, Ga and Zn count as bonded to O within 2.65, 2.35 and 2.5 Å, and to H within 2.45, 2.2 and 2.25, and H to O within 1.3.", "film's_making": "The film is modelled by 8 cubic, periodic and stoichiometric cells of 168 atoms, with no surface and no hydrogen of their own. A learned potential cooled each from a melt, at 3 K/ps from 1,900 to 700 K, at no pressure. r²SCAN relaxed the cells to zero pressure, though a cube keeps a shear stress of about 1 GPa, and aged them: it put a vacancy (neutral, and +2) or a proton at each O, or a hydride beside each metal atom, relaxed, undid that and relaxed again, and kept any form that was over 0.04 eV lower with no O–O or metal–metal bond. A wider search can still find lower ones. A sputtered or ALD film isn't made so, and its structure may differ.", "known_errors": "Against PySCF's r²SCAN with all electrons in 11 small molecules, the gradients at In, Ga and Zn were on average 10 to 12% too small with the usual potentials, and 2 to 4% with semicore ones, which free the next s and p shells. With either they were about 4% too small at O, and 3% too large at H. In four cells of amorphous InGaZnO₄, semicore potentials raised In's by 10%, Ga's by 9% and Zn's by 4%. No value here is corrected for that. In five defects' cells with the usual potentials, a cutoff of 600 eV or four k-points moved an element's in r²SCAN by under 1% on average. No larger cell was tried, and no second code has repeated a film.", "lab_check": "Against seven measured couplings of Zn, Ga and O in crystalline oxides and hydroxides, r²SCAN's median miss was 20%, which misses our bar of 15%, LAK's 20% and HSE06's 18%. r²SCAN's were 20 to 26% too small at three Ga, 43% at the one Zn, and up to 17% too large at three O. With semicore potentials, which we tried afterwards, its median miss was 18%. We found none at In or H, or in a film.", "series": "Quadrupole couplings: added H atoms in amorphous InGaZnO₄ (cooled at 3 K/ps)", "cell": {"name": "cell 4, site 98", "atoms_with_no_defect": "In24 Ga24 Zn24 O96", "side_Å": 12.76, "film's_density_g/cm³": 5.88}, "charge": "−1", "hydrogen_is": "a hydroxyl", "atoms_within_4_Å_of_the_defect_or_described_below,_by_their_numbers_in_this_cell,_xyz_in_Å": "H 168: 0.00 0.00 0.00; O 94: 0.35 0.80 0.45; O 82: -1.25 -0.96 -0.88; Ga 31: -2.17 -0.65 0.87; Ga 42: -1.56 0.71 -1.73; O 95: -2.41 1.04 -0.09; In 1: 2.36 0.66 0.98; In 7: -1.03 2.42 0.80; In 5: -0.23 -1.38 2.50; O 80: 0.48 -2.89 0.61; O 107: -0.69 2.61 -1.39; O 106: 1.75 -0.65 2.49; O 164: 2.84 -1.30 -0.28; In 8: -0.31 -2.75 -1.48; O 109: -0.26 0.76 -3.17; O 141: 1.28 -1.70 -2.52; O 159: 2.41 2.19 -0.74; In 9: 1.16 2.09 -2.43; Ga 41: 2.29 -2.91 0.46; O 162: -0.63 1.69 3.42; O 98: -3.20 0.40 2.22; Ga 28: 3.10 -1.35 -2.13", "about_this_form": ["A wider search in r²SCAN has since found a lower form at this site and charge.", "Its H is bonded as at charge +1, and metals nearby trap the two further electrons. Except in Ga-rich films with no In, such forms nearly always lie over their site's form at +1 in HSE06, even with the Fermi level at the conduction edge."], "nuclei": [{"nucleus": "²H of atom 168", "is": "a hydroxyl's H", "neighbours_(and_how_many_O_each_metal_has)": "nearest O at 0.981 and 1.80 Å; its O has In at 2.08 Å (6 O), In at 2.16 Å (5 O)", "C_Q_MHz": {"r²SCAN": 0.236, "LAK": 0.235, "HSE06": 0.238}, "η": {"r²SCAN": 0.08, "LAK": 0.08, "HSE06": 0.08}}, {"nucleus": "¹⁷O of atom 94", "is": "a hydroxyl's O", "neighbours_(and_how_many_O_each_metal_has)": "In at 2.08 Å (6 O), In at 2.16 Å (5 O); H at 0.981 Å", "from_the_defect_Å": 0.98, "in_the_perfect_film": "In at 2.05 Å (6 O), In at 2.06 Å (6 O), In at 2.34 Å (6 O)", "moved_from_there_Å": 0.58, "in_the_perfect_film_in_r²SCAN": {"C_Q_MHz": 3.52, "η": 0.48}, "C_Q_MHz": {"r²SCAN": 6.61, "LAK": 6.51, "HSE06": 6.77}, "η": {"r²SCAN": 0.88, "LAK": 0.99, "HSE06": 0.83}}, {"nucleus": "¹¹⁵In of atom 5", "is": "a metal with a share of the trapped electrons", "neighbours": "O at 2.11, 2.26, 2.28 and 2.52 Å; nearest metal Ga at 2.64 Å", "from_the_defect_Å": 2.87, "in_the_perfect_film": "O at 2.03, 2.06, 2.29, 2.31, 2.32 and 2.34 Å; nearest metal Zn at 3.20 Å", "moved_from_there_Å": 0.37, "s_electrons_gained_in_r²SCAN": 0.2, "in_the_perfect_film_in_r²SCAN": {"C_Q_MHz": -358, "η": 0.33}, "C_Q_MHz": {"r²SCAN": -417, "LAK": -430, "HSE06": -441}, "η": {"r²SCAN": 0.65, "LAK": 0.62, "HSE06": 0.63}}], "other_atoms_within_4_Å": {"columns": "the atom (and its neighbours), its distance from the defect in Å, C_Q in MHz in the perfect film in r²SCAN, the same here in r²SCAN, LAK and HSE06, and η here in r²SCAN", "rows": ["O 82 (InGa2, was In2Ga2) 1.80 -2.10 3.30 2.99 3.50 0.66", "Ga 31 (4 O) 2.43 27.4 6.6 7.5 6.9 0.23", "Ga 42 (5 O) 2.43 14.9 -16.4 -16.5 -16.9 0.68", "O 95 (InGa2Zn) 2.63 1.93 -1.18 -1.08 -1.21 0.61", "In 1 (6 O) 2.64 -325 -272 -269 -286 0.95", "In 7 (5 O, was 6 O) 2.75 304 382 380 400 0.17", "O 80 (In2GaZn) 3.00 2.57 3.19 3.06 3.34 0.66", "O 107 (In2Ga2) 3.04 2.67 2.10 2.04 2.15 0.86", "O 106 (In3) 3.12 3.91 4.27 3.96 4.53 0.26", "O 164 (InGa2Zn) 3.14 3.52 3.25 3.08 3.41 0.41", "In 8 (6 O) 3.14 246 183 183 192 0.35", "O 109 (In3Ga) 3.27 1.38 1.49 1.45 1.50 0.34", "O 141 (In2Ga) 3.29 5.68 5.49 5.16 5.74 0.34", "O 159 (In3Zn) 3.34 -2.22 3.00 2.85 3.12 0.67", "In 9 (5 O) 3.41 295 288 285 306 0.20", "Ga 41 (4 O) 3.73 16.6 -18.4 -18.4 -19.1 0.96", "O 162 (InGa2, was In2Ga2) 3.87 -3.80 -4.61 -4.44 -4.71 0.77", "O 98 (Ga2Zn2, was InGaZn) 3.91 5.48 -1.78 -1.70 -1.90 0.84", "Ga 28 (5 O) 4.00 -18.2 -19.2 -19.6 -20.0 0.52"]}, "run_times": ["r²SCAN ground state, with core levels and field gradients, in VASP, 2 runs (168 to 169 atoms): 542 to 926 s each on 16 vCPUs (AMD EPYC, Intel Xeon).", "LAK ground state, with core levels and field gradients, in VASP (169 atoms): 1,099 s on 16 vCPUs (AMD EPYC).", "HSE06 ground state, with core levels and field gradients, in VASP (169 atoms): 4,012 s on 16 vCPUs (Intel Xeon)."]}